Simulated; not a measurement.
{"formula": "ZnNiAs2O7", "space_group": "P2_1/c", "property": "relaxed structure and formation energy", "method": {"name": "r²SCAN+U (U = 2.4 eV on Ni)", "program": "dft", "known_error": "On oxides and halides with a U in our tests, it missed measured formation enthalpies by 0.03 eV per atom and volumes by 1% on average. Its competing phases and elements may have used any of our builds. Put on one zero, their energies agreed within 0.13 meV per atom in nine of ten, but about one magnetic run in fifty ended in another state."}, "notes": ["A learned potential took the relaxation's first steps, and DFT finished it. No distortion of lower symmetry was looked for, except any that an order of spins or orbitals brings, so the crystal may be unstable against one.", "The hull is built from a list of measured and predicted phases of these elements, in the same method. Most of those were relaxed by a learned potential and then loosely by DFT, which in a few left the potential's cell as it was.", "The energies of the metals with a U, and of O₂, F₂ and Cl₂, each have a shift that is fitted to measured formation enthalpies.", "A label such as As1 counts that element's sites, in the structure's order.", "The formation energy is relative to hcp Zn, Ni's fitted energy, black As (not its usual form) and O₂'s fitted energy.", "In our tests on oxides of divalent Mn or Ni, the gap in r²SCAN with a U was mostly too narrow, by up to 1.8 eV.", "r²SCAN+U can choose the wrong magnetic order, or give one to a crystal that really has none."], "structure": {"cell": {"a": 7.173, "b": 8.508, "c": 9.54, "beta": 113.97}, "sites": [["Zn", "4e", 0.2337, 0.0666, 0.1135], ["Ni", "4e", 0.3089, 0.0647, 0.6773], ["As", "4e", 0.0509, 0.7367, 0.735], ["As", "4e", 0.4753, 0.7253, 0.0368], ["O", "4e", 0.022, 0.595, 0.6054], ["O", "4e", 0.1123, 0.5907, 0.1881], ["O", "4e", 0.1505, 0.2451, 0.7172], ["O", "4e", 0.2372, 0.6652, 0.9062], ["O", "4e", 0.3687, 0.2397, 0.5551], ["O", "4e", 0.4547, 0.6014, 0.6143], ["O", "4e", 0.4781, 0.0742, 0.3409]], "relaxed_in": "r²SCAN+U (U = 2.4 eV on Ni)", "before_relaxation": {"source": "a calculated one from the Materials Project", "space_group": "P2_1/c", "cell": {"a": 7.173, "b": 8.506, "c": 9.544, "beta": 114.06}, "sites": [["Zn", "4e", 0.2347, 0.0651, 0.1135], ["Ni", "4e", 0.3091, 0.0662, 0.6783], ["As", "4e", 0.0497, 0.7391, 0.7339], ["As", "4e", 0.4754, 0.7241, 0.0365], ["O", "4e", 0.022, 0.5974, 0.6032], ["O", "4e", 0.1125, 0.5864, 0.1888], ["O", "4e", 0.1546, 0.2469, 0.7203], ["O", "4e", 0.2346, 0.6662, 0.906], ["O", "4e", 0.3694, 0.2395, 0.557], ["O", "4e", 0.4556, 0.6016, 0.6151], ["O", "4e", 0.4794, 0.0711, 0.3417]]}}, "values": {"formation_energy_eV_per_atom": -1.474, "energy_above_hull_meV_per_atom": 21, "band_gap_eV": 3.0, "gap_is_direct": false, "least_direct_gap_eV": 3.11, "density_g_per_cm3": 4.82, "volume_Å3_per_atom": 12.09, "magnetic_order": "antiferromagnetic", "kind_of_order_is_decided_in_this_method": true, "net_moment_μB_per_formula_unit": 0.0, "dimensions_of_bonding": 3, "is_polar": false, "nearest_neighbours_Å": {"As–O": 1.65, "Ni–O": 1.97, "Zn–O": 2.03}, "neighbours": {"Zn": "6 O at 2.03 to 2.17 Å", "Ni": "5 O at 1.97 to 2.05 Å", "As1 and As2": "4 O at 1.65 to 1.75 Å [AsO₄ tetrahedron, angles 98 to 116°]", "O1": "1 As at 1.68 Å and 2 Zn at 2.03 and 2.16 Å", "O2": "1 As at 1.65 Å and 1 Ni at 1.97 Å (As–O–Ni 153°)", "O3, O5, O6 and O7": "1 As at 1.68 Å, 1 Ni at 1.99 to 2.05 Å and 1 Zn at 2.09 to 2.17 Å", "O4": "2 As at 1.73 and 1.75 Å (137° apart)"}, "shortest_distances_of_other_pairs_Å": {"Zn–Ni": 3.2, "Zn–Zn": 3.36}, "lowest_mixture_of_other_formulas": [{"formula": "NiAs2O6", "space_group": "P-31m", "share_of_atoms": 0.409, "formation_energy_eV_per_atom": -1.414, "structure_is_from": "the Materials Project"}, {"formula": "Zn3(AsO4)2", "space_group": "P2_1/c", "share_of_atoms": 0.394, "formation_energy_eV_per_atom": -1.62, "structure_is_from": "the Materials Project"}, {"formula": "Ni3(AsO4)2", "space_group": "Cmce", "share_of_atoms": 0.197, "formation_energy_eV_per_atom": -1.414, "structure_is_from": "the Materials Project"}], "energy_above_that_mixture_meV_per_atom": 21}, "notes_on_the_results": {"notes": ["Through its 6 O, Zn shares edges with 1 Zn and 2 Ni, and corners with 6 As. Through its 5 O, Ni shares edges with 2 Zn, and corners with 5 As. Through its 4 O, As1 shares corners with 3 Zn, 2 Ni and 1 As (As–O–As 137°). Through its 4 O, As2 shares corners with 3 Zn, 3 Ni and 1 As (As–O–As 137°).", "No other structure of this formula was found to lie lower.", "Occupations of the d shells' natural orbitals, out of 1 for each spin, with U = 2.4 eV on Ni: Ni, majority 1.00 × 3, 0.99 × 2 and minority 1.00 × 2, 0.99, 0.14, 0.09.", "The band gap is indirect, from the zone-boundary point k = (0.5, 0, 0) to Γ. The least direct gap lies at Γ. Here k is in the reciprocal axes of the conventional cell."]}, "run_times": {"relaxation_and_ground_state": ["The learned potential PET-OMat, first guess at the structure, which DFT may not use (44 atoms): 17 s on 4 vCPUs (Intel Xeon).", "r²SCAN+U single point, 9 runs (44 atoms): from 12 s (12 k-points, light settings) to 5.3 min (72 k-points, spin-polarised) on 4 vCPUs, summing to 11 min.", "r²SCAN+U single point, 9 runs (spin-polarised): from 10 s (44 atoms, 12 k-points, light settings) to 38 s (44 atoms, 72 k-points) on 16 vCPUs, summing to 3.0 min.", "r²SCAN+U single point, 3 runs (spin-polarised): from 4 s (88 atoms, 8 k-points, light settings) to 6 s (44 atoms, 72 k-points) on one H100 GPU, summing to 14 s.", "r²SCAN+U relaxation (44 atoms, 24 k-points, spin-polarised, 7 steps): 47 s on 16 vCPUs (AMD EPYC).", "r²SCAN+U single point with band energies, 2 runs (44 atoms, 72 k-points, spin-polarised): 53 s (bands at 14 k-points) and 3.2 min (bands at 87 k-points) on 16 vCPUs (AMD EPYC).", "Together these used 2.8 vCPU-hours and 14 s of an H100."]}}